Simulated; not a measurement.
{"formula": "La2Zr2O7", "space_group": "C2/m", "property": "point defect", "of": {"defect": "Nb on Zr's site"}, "method": {"name": "DD-RSH-CAM supercell at one k-point, with the atoms held where r²SCAN left them after a search in PBEsol, and corrected for its size", "program": "VASP 6.6.1, with our DFT code for the band gap and the permittivities, and pydefect 0.10.1 for the correction", "known_error": "Seventeen donors' levels were 0.19 eV from measured ones on average, but the six deeper than 0.1 eV were 0.4 off and the worst 1.7."}, "notes": ["Charges from +1 to −1 were calculated, in a supercell of 55 atoms whose images lie 9.9 Å apart. There, at one mean-value k-point, away from Γ, VASP relaxed eleven defect structures with PBEsol, and then, with r²SCAN, the best at each charge that the defect held. A relaxation stops, often at its first step in the second functional, once it is predicted to gain under 4 meV more in the first or 8 meV in the second, and that gain is counted. One that runs out of steps may have up to 50 meV left. The size correction (after Kumagai and Oba) uses a static permittivity of 10.1 to 15.3 by axis.", "Where Nb has a partly filled d or f shell, its levels are less sure, since its structures and spins come from semilocal functionals, and a hybrid too can misplace such a shell. Much of the conduction-band bottom lies on La, whose 4f levels r²SCAN misplaces, so the defect's levels are less sure than usual.", "Each charge's spin was chosen at a k-point that splits degenerate levels, and in PBEsol unless another came close there, so a higher one may be the true one. Only the nearest neighbours are listed, so longer bonds may be left out.", "The remaining notes are on the crystal's structure and ground state.", "The gap in r²SCAN is typically 20 to 30% too narrow, by our tests."], "caution": "Some of these results are doubtful; see the notes after them.", "values": {"host_band_gap_eV": 7.2, "stable_charges": [1, 0, -1], "transition_levels": [{"charges": "+1/0", "above_valence_band_eV": 5.46, "below_conduction_band_eV": 1.74}, {"charges": "0/-1", "above_valence_band_eV": 6.29, "below_conduction_band_eV": 0.91}]}, "structure": {"cell": {"a": 7.189, "b": 10.04, "c": 5.651, "beta": 100.51}, "sites": [["La", "4g", 0, 0.3072, 0], ["Zr", "4i", 0.2531, 0, 0.4023], ["O", "2c", 0, 0, 0.5], ["O", "4i", 0.4412, 0, 0.7195], ["O", "8j", 0.2327, 0.1642, 0.2057]], "relaxed_in": "r²SCAN", "starting_structure": "a calculated one from the Alexandria database"}, "ground_state": {"method": "r²SCAN", "program": "our DFT code", "energy_above_hull_meV_per_atom": 156, "magnetic_order": "none"}, "notes_on_the_results": {"notes": ["VASP then ran DD-RSH-CAM on three of the defect's structures and on the perfect cell, with the atoms held. Those are the states that were stable in r²SCAN or might become so, with any other spin that lay lowest in PBEsol but that neither of the two could hold, and the hybrid hasn't tested any other charge. The valence-band top is the perfect cell's highest level, moved by r²SCAN's step from its k-point to the true top, and the gap of 7.2 eV is DD-RSH-CAM's by our DFT code. DD-RSH-CAM's share of exact exchange falls from 100% at short range to 28% at long range, which is the inverse of the crystal's electronic permittivity, and is half way between at 0.4 Å. Where a band edge is made of d levels whose shell isn't full, DD-RSH-CAM's gap can be far too wide: by 1 to 3 eV in the monoxides from MnO to NiO (Liu et al., 2020, J. Phys.: Condens. Matter 32, 015502). In our tests it is 0.7 eV too wide in TiO₂, whose shell is empty, and in LiCoO₂, whose cobalt has no moment, it is 6.5 eV where HSE06 gives 4.2.", "As the Fermi level rises through the gap, the defect's charge goes from +1 to 0, then −1. (+1/0) lies 5.46 eV above the valence-band top and 1.74 eV below the conduction-band bottom. (0/−1) lies 6.29 eV above the valence-band top and 0.91 eV below the conduction-band bottom.", "Counting from the valence-band top, the study from r²SCAN's energies, in HSE06's gap of 5.6 eV, has (+1/0) at 4.54 eV; (0/−1) at 5.20 eV. That puts (+1/0) 1.10 eV and (0/−1) 0.44 eV below HSE06's conduction-band bottom.", "At a charge of +1, it has 4 O at 1.88 to 1.92 Å, where Zr had 4 O at 1.98 to 2.04 Å. At a charge of 0, with one unpaired electron and 93% of the atoms' spin on one Nb, it has 4 O at 1.94 to 2.04 Å, where Zr had 4 O at 1.98 to 2.04 Å. At a charge of −1, with two unpaired electrons and 91% of the atoms' spin on one Nb, it has 5 O at 2.02 to 2.43 Å, where Zr had 5 O at 1.98 to 2.42 Å.", "At a charge of −1, DD-RSH-CAM leaves a force of 1.1 eV/Å, net of any in the perfect cell, on an atom, so that state might gain up to some tenths of an eV by relaxing.", "The remaining notes are on the crystal's structure and ground state.", "The crystal lies 156 meV per atom above another structure of this formula, a measured one (COD 2002248) in space group Fd-3m."]}, "run_times": {"this_property": ["Our DFT code, r²SCAN DFPT permittivity and Born charges with their ground state (11 atoms, 48 k-points, further k-points of its own for the field's response): 9 s on 16 vCPUs (AMD EPYC).", "Our DFT code, RPA@r²SCAN dielectric matrix at one q-point with its ground state (11 atoms, 3 k-points, 836 empty bands, 150 eV screening cutoff): 11 s on 16 vCPUs (AMD EPYC).", "Our DFT code, DD-RSH-CAM single point (11 atoms, 30 k-points): 37 s on 16 vCPUs (Intel Xeon).", "Our DFT code, DD-RSH-CAM's screened stand-in single point with band energies (11 atoms, 30 k-points, bands at 3 k-points): 62 s on 16 vCPUs (AMD EPYC).", "Our DFT code, r²SCAN single point (11 atoms, 48 k-points): 8 s on 4 vCPUs (AMD EPYC).", "Our DFT code, HSE06 single point with band energies (11 atoms, 30 k-points, bands at 3 k-points): 62 s on 16 vCPUs (AMD EPYC).", "Our DFT code, r²SCAN single point with band energies (11 atoms, 80 k-points, bands at 4 k-points): 9 s on 4 vCPUs (AMD EPYC).", "Our DFT code, r²SCAN DFPT Γ-point phonons, permittivity and Born charges with their ground state (11 atoms, 48 k-points, further k-points of its own for the field's response): 24 s on 16 vCPUs (AMD EPYC).", "pydefect, finite-size charge corrections, 13 runs: 2 to 3 s each on 4 vCPUs (AMD EPYC), summing to 31 s.", "Its runs, timed or not, include those on the perfect crystal, and the semilocal search for the defect's structures."]}}